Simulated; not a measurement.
{"formula": "LiBaYO3", "space_group": "Cmcm", "property": "electric field gradients and quadrupole couplings", "method": {"name": "r²SCAN", "program": "dft", "known_error": "In our tests on 74 crystals, 83 quadrupole couplings of various elements lay typically 10% from the measured ones, and within 25% four times in five, though small ones can be far off."}, "notes": ["The gradients are for atoms at rest. Vzz is the tensor's principal value of largest size. A coupling is the size of eQVzz/h, for the isotope's tabulated quadrupole moment Q (Stone, IAEA, INDC(NDS)-0833, 2021). A site's number counts its element's sites in the structure's order.", "The remaining notes are on the crystal's structure and ground state.", "The gap in r²SCAN is typically 20 to 30% too narrow, by our tests."], "values": {"sites": {"Li": {"Vzz_1e21_V_per_m2": -0.092, "asymmetry": 0.07, "Vzz_axis": "along c", "isotope": "7Li", "quadrupole_coupling_size_MHz": 0.089, "highest_NQR_line_MHz": 0.045}, "Ba": {"Vzz_1e21_V_per_m2": 6.79, "asymmetry": 0.57, "isotope": "137Ba", "quadrupole_coupling_size_MHz": 38.8, "highest_NQR_line_MHz": 20.4}, "Y": {"Vzz_1e21_V_per_m2": 6.48, "asymmetry": 0.27}, "O1": {"Vzz_1e21_V_per_m2": -1.86, "asymmetry": 0.07, "isotope": "17O", "quadrupole_coupling_size_MHz": 1.15, "highest_NQR_line_MHz": 0.344}, "O2": {"Vzz_1e21_V_per_m2": 0.66, "asymmetry": 0.18, "isotope": "17O", "quadrupole_coupling_size_MHz": 0.411, "highest_NQR_line_MHz": 0.123}}}, "structure": {"cell": {"a": 3.493, "b": 11.557, "c": 8.696}, "sites": [["Li", "4c", 0, 0.4677, 0.25], ["Ba", "4c", 0, 0.7408, 0.25], ["Y", "4a", 0, 0, 0], ["O", "4c", 0, 0.056, 0.25], ["O", "8f", 0, 0.3802, 0.0668]], "relaxed_in": "r²SCAN", "starting_structure": "a calculated one from the Alexandria database"}, "ground_state": {"method": "r²SCAN", "program": "dft", "energy_above_hull_meV_per_atom": 0, "magnetic_order": "none"}, "run_times": {"this_property": ["r²SCAN single point with electric field gradients (12 atoms, 288 k-points): 12 s on 4 vCPUs (Intel Xeon)."]}}